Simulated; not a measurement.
{"formula": "Cu3Sn", "space_group": "Pmmn", "property": "dilute substitutional solute", "of": {"solute": "S"}, "method": {"name": "r²SCAN supercell, relaxed in a fixed cell and corrected for its strain", "program": "dft", "known_error": "In pure non-magnetic metals, plain r²SCAN missed 22 measured heats of solution by 0.13 eV on average and up to 0.5, 32 changes of volume by 0.6 Å³ and up to 3.8, with transition metals' the worst, and 18 bindings with a vacancy by 0.07 eV and up to 0.2, and all three heats at saturation were 0.3 to 0.7 eV too high; no compound was checked."}, "notes": ["One atom of S took the place of one of Sn or Cu in a supercell of 64 atoms that repeats every 10.2 Å, and the atoms were relaxed in the fixed cell. Each of three unlike sites was calculated.", "An element's sites are numbered in the order in which the structure lists them.", "The values leave out spin–orbit coupling.", "The remaining notes are on the crystal's structure and ground state.", "r²SCAN puts grey tin, the reference for Sn, about 0.1 eV per atom too far below white tin, the metal (against the real difference in Mehl et al., arXiv:2010.07168). So a metal's formation energy can be about 0.1 eV too high for each Sn atom, as our fit to measured intermetallics also finds, with a wide scatter. That changes its energy above the hull only where elemental Sn is a competing phase."], "caution": "The crystal's structure or ground state is in some doubt; see the notes after the results.", "values": {"replaces": "Sn", "heat_of_solution_from_its_element_eV": 0.67, "chemical_potential_of_the_replaced_atom_for_that_heat_from_its_element_eV": 0.0, "heat_of_solution_at_saturation_eV": 1.64, "change_of_volume_Å3_per_solute_atom": -3.0}, "structure": {"origin_choice": 2, "cell": {"a": 4.288, "b": 5.46, "c": 4.792}, "sites": [["Cu", "2a", 0.25, 0.25, 0.201], ["Cu", "4e", 0.25, 0.503, 0.6553], ["Sn", "2b", 0.25, 0.75, 0.1578]], "relaxed_in": "r²SCAN", "starting_structure": "a calculated one from the Materials Project"}, "ground_state": {"method": "r²SCAN", "program": "dft", "energy_above_hull_meV_per_atom": 32, "magnetic_order": "none"}, "notes_on_the_results": {"notes": ["Its heat of solution on Sn is 0.67 eV, counted from orthorhombic S₈ (space group Fddd). By these energies the host lies above a mixture of other phases, and so can't grow in equilibrium. The conditions that those would set stand in for its growth, with a chemical potential, counted from the element at 0 K, of 0.00 eV for Sn. The heat would be 1.06 eV on Cu1 and 1.34 eV on Cu2. At saturation the heat on Sn is 1.64 eV, with chemical potentials, counted from the elements at 0 K, of −0.98 eV for S and 0.00 eV for Sn, in equilibrium with elemental Sn and solid SnS from the Materials Project. The higher the heat at saturation, the less dissolves. The host lies 32 meV per atom above its competing phases of other formulas, and is taken as level with them for the chemical potentials, which is a convention: setting them by the host and some of those phases could move a heat by many times that much.", "With the S on Sn, relaxing moves the nearest atoms: 12 Cu by 0.01 Å inwards on average. The S ends 0.40 Å off the site, and as nearest neighbours has 12 Cu at 2.40 to 3.12 Å. By the cell's stress and the host's bulk modulus, each atom of S would shrink the crystal by 3.0 Å³, or 21% of a mean atom's volume. This state has no moments, and no run started with one on the solute.", "On Cu1 the S would change the volume by +9.7 Å³, ends 0.55 Å off the site, and has 6 Cu at 2.29 to 2.57 Å. On Cu2 it would change the volume by +11.4 Å³, ends 0.69 Å off the site, and has 4 Cu at 2.23 to 2.48 Å.", "No site between the atoms was calculated. Each cell was relaxed again after the S had been pushed 0.3 Å off its place, so that no symmetry could hold it. That gained no more than 0.02 eV. A lower form may still have been missed. Zero-point motion and the entropy of vibrations are left out.", "The remaining notes are on the crystal's structure and ground state.", "Another structure of this formula, one from the Materials Project in space group P6_3/mmc, lies 5 meV per atom below the crystal."]}, "run_times": {"this_property": ["Choice of a supercell: 2 s on 16 vCPUs (Intel Xeon).", "r²SCAN single point (8 atoms, 1,512 k-points): 27 s on 4 vCPUs (Intel Xeon 6975P-C).", "r²SCAN single point, 8 runs: from 12 s (8 atoms, 1,512 k-points) to 4.1 min (64 atoms, 189 k-points) on 16 vCPUs (AMD EPYC), summing to 17 min.", "r²SCAN relaxation in a fixed cell, 9 runs (64 atoms, 3×3×3 k-mesh): from 55 s (4 steps) to 3.0 min (6 steps) on 16 vCPUs (AMD EPYC), summing to 15 min.", "Together these used 8.6 vCPU-hours.", "Its runs, timed or not, include those on the perfect crystal, but not any shared ones behind its elements' energies and its competing phases."]}}